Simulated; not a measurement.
{"formula": "Sc5Rh6In", "space_group": "Cmmm", "property": "Bader charges", "method": {"name": "r²SCAN, with Bader's analysis of the density", "program": "our DFT code", "known_error": "In our tests on over 100 crystals, our DFT code's and VASP's mean charges of an element differed by 0.01 e in the median, and by about 0.3 e at most, in perchlorates, where our DFT code's match a calculation with all the electrons."}, "notes": ["Sites are numbered by element in the order of the structure's list, and are given only where an element's atoms differ by 0.05 e or more.", "A Bader charge is not an oxidation state: in a salt it's usually smaller, and in an alloy it also counts how the atoms share the space.", "Our own script averages the atoms' charges, and gives any maximum of the density on a bond between two like atoms of a non-metal or metalloid to those atoms.", "Electrons between the atoms, as in an electride, count as an atom's unless the density has a maximum there."], "structure": {"cell": {"a": 4.517, "b": 13.562, "c": 6.446}, "sites": [["Sc", "2a", 0, 0, 0], ["Sc", "4i", 0, 0.3333, 0], ["Sc", "4j", 0, 0.337, 0.5], ["Rh", "4l", 0, 0.5, 0.2433], ["Rh", "8n", 0, 0.1686, 0.2491], ["In", "2d", 0, 0, 0.5]], "relaxed_in": "r²SCAN", "starting_structure": "a calculated one from the Alexandria database"}, "values": {"mean_charges_e": {"Sc": 1.58, "Rh": -1.38, "In": 0.38}, "charges_of_unlike_sites_e": {"Rh1": -1.32, "Rh2": -1.41}, "mean_basin_volumes_Å3": {"Sc": 10.0, "Rh": 21.8, "In": 16.4}}, "ground_state": {"method": "r²SCAN", "program": "our DFT code", "energy_above_hull_meV_per_atom": 8, "magnetic_order": "none"}, "run_times": {"this_property": ["Our DFT code, r²SCAN single point with Bader charges (12 atoms, 432 k-points): 39 s on 4 vCPUs (AMD EPYC)."]}}